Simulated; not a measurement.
{"material": "amorphous Mg₀.₆Ta₀.₄O₁.₆ on GaN", "family": "amorphous insulators on GaN and silicon carbide", "design": {"channel": "GaN", "host": "Mg", "guest": "Ta", "share": 0.4, "nitrogen": 0}, "what": "one periodic stack of amorphous Mg₀.₆Ta₀.₄O₁.₆ and GaN(0001), with two interfaces", "formula": "Ga120Mg27Ta18H18N120O81", "method": "Quenched from the melt with the learned potential PET-MAD, and partly relaxed in r²SCAN with the channel's inner planes held. The barriers use this stack's line-up, HSE06 edges for the channel, and dielectric-dependent PBE0 edges for the vibrating glass. The channel is two mirrored halves, whose backs are capped with hydrogen and face each other across a gap.", "check_against_measurements": {"summary": "Barriers for holes were compared with 18 photoemission values from three groups, mostly of simple oxides on GaN. A change of insulator within one group's values was 0.63 eV off, against 1.03 eV for predicting no change, but among the metal oxides alone it was hardly better than predicting no change. Barriers for electrons failed the same check (1.6 eV off, no better than no change), and oxynitrides, the interface's own dipole and the other properties are unchecked.", "properties": {"barrier for holes": {"bar": "missed, with an error in a change of 0.63 eV, where 0.5 was allowed and predicting no change gives 1.03", "least_change_taken_as_resolved": "0.65 eV"}}, "failed": {"barrier for electrons": "an error in a change of 1.63 eV, against a bar of 0.50 and 1.60 for predicting no change"}}, "known_limit": "Against 12 measured cases on GaN and SiC, ten of this method's conduction edges were within about 0.8 eV, as often high as low. MgO's was about 3 eV too low, and that of an oxide of Al and Ti 1.5 eV too high. So a change in the barrier for electrons between insulators was no better than predicting none.", "caveats": ["By our own rule, a cell is partly crystallised if its cations' strongest Bragg peak is over half a perfect crystal's. Glassy ones have 0.15 to 0.4 of it, and some lie between.", "The hybrid's gaps of these glasses can miss those of real films by about 2 eV either way. Silica's is 9.9 eV against a measured 8.9 (Afanas'ev and Stesmans, 2000), and MgO's barriers on GaN are 2.3 eV for holes and 0.1 for electrons, against a measured 1.2 and 2.8 (Supardan and colleagues, 2019)."], "why_null": "On GaN, this method put the conduction edge about 3 eV too low for MgO, and 1.5 eV too high for an oxide of Al and Ti, so it gives no barrier for electrons for insulators like those.", "against_photoemission": "This very pair wasn't compared. In the check's MgO on GaN, the insulator's conduction edge over the channel's valence edge is 2.91 eV below one group's measured value, and the barrier for holes is 1.12 eV above one group's measured value. This design may miss by another amount.", "quench_ps": 14.1, "partly_crystallised": false, "strongest_bragg_peak_of_the_cations": 0.302, "barriers_ev": {"electrons": null, "holes": 1.668}, "r2scan_gap_at_one_k_point_ev": 2.353, "largest_force_left_ev_angstrom": 0.112, "structure_from_learned_potential": {"lattice_angstrom": [[9.567, 5.524, 0.0], [-9.567, 5.524, 0.0], [0.0, 0.0, 46.179]], "sites_fractional": [["Ga", 0.995, 0.5029, 0.6068], ["Ga", 0.1576, 0.8353, 0.6094], ["Ga", 0.9959, 0.001, 0.606], ["Ga", 0.1691, 0.3381, 0.6071], ["Ga", 0.3282, 0.6695, 0.6076], ["Ga", 0.3307, 0.1675, 0.6074], ["Ga", 0.4969, 0.5017, 0.6066], ["Ga", 0.6572, 0.8337, 0.6073], ["Ga", 0.4924, 0.9978, 0.6076], ["Ga", 0.6634, 0.334, 0.6058], ["Ga", 0.8307, 0.673, 0.6085], ["Ga", 0.8289, 0.1656, 0.6054], ["N", 0.1603, 0.6695, 0.5941], ["N", 0.3258, 0.9999, 0.5942], ["N", 0.1647, 0.1688, 0.5936], ["N", 0.3317, 0.5041, 0.5934], ["N", 0.4932, 0.8337, 0.5925], ["N", 0.4967, 0.3339, 0.5936], ["N", 0.6625, 0.6682, 0.5939], ["N", 0.8272, 0.9987, 0.5935], ["N", 0.6613, 0.1647, 0.5933], ["N", 0.8293, 0.5048, 0.5938], ["N", 0.9955, 0.8353, 0.5931], ["N", 0.9993, 0.3358, 0.5941], ["Ga", 0.1663, 0.6677, 0.5517], ["Ga", 0.332, 0.9995, 0.5517], ["Ga", 0.1667, 0.1669, 0.5512], ["Ga", 0.3334, 0.5011, 0.5512], ["Ga", 0.4992, 0.8333, 0.551], ["Ga", 0.4994, 0.3332, 0.5511], ["Ga", 0.6666, 0.6671, 0.5516], ["Ga", 0.8322, 0.9991, 0.551], ["Ga", 0.6653, 0.1656, 0.5511], ["Ga", 0.8331, 0.5014, 0.5513], ["Ga", 0.9998, 0.8331, 0.5513], ["Ga", 0.0005, 0.3341, 0.5513], ["N", 0.0, 0.5, 0.5375], ["N", 0.1667, 0.8333, 0.5375], ["N", 0.0, 0.0, 0.5375], ["N", 0.1667, 0.3333, 0.5375], ["N", 0.3333, 0.6667, 0.5375], ["N", 0.3333, 0.1667, 0.5375], ["N", 0.5, 0.5, 0.5375], ["N", 0.6667, 0.8333, 0.5375], ["N", 0.5, 0.0, 0.5375], ["N", 0.6667, 0.3333, 0.5375], ["N", 0.8333, 0.6667, 0.5375], ["N", 0.8333, 0.1667, 0.5375], ["Ga", 0.0, 0.5, 0.4951], ["Ga", 0.1667, 0.8333, 0.4951], ["Ga", 0.0, 0.0, 0.4951], ["Ga", 0.1667, 0.3333, 0.4951], ["Ga", 0.3333, 0.6667, 0.4951], ["Ga", 0.3333, 0.1667, 0.4951], ["Ga", 0.5, 0.5, 0.4951], ["Ga", 0.6667, 0.8333, 0.4951], ["Ga", 0.5, 0.0, 0.4951], ["Ga", 0.6667, 0.3333, 0.4951], ["Ga", 0.8333, 0.6667, 0.4951], ["Ga", 0.8333, 0.1667, 0.4951], ["N", 0.1667, 0.6667, 0.4812], ["N", 0.3333, 1.0, 0.4812], ["N", 0.1667, 0.1667, 0.4812], ["N", 0.3333, 0.5, 0.4812], ["N", 0.5, 0.8333, 0.4812], ["N", 0.5, 0.3333, 0.4812], ["N", 0.6667, 0.6667, 0.4812], ["N", 0.8333, 1.0, 0.4812], ["N", 0.6667, 0.1667, 0.4812], ["N", 0.8333, 0.5, 0.4812], ["N", 0.0, 0.8333, 0.4812], ["N", 1.0, 0.3333, 0.4812], ["Ga", 0.1667, 0.6667, 0.4389], ["Ga", 0.3333, 1.0, 0.4389], ["Ga", 0.1667, 0.1667, 0.4389], ["Ga", 0.3333, 0.5, 0.4389], ["Ga", 0.5, 0.8333, 0.4389], ["Ga", 0.5, 0.3333, 0.4389], ["Ga", 0.6667, 0.6667, 0.4389], ["Ga", 0.8333, 1.0, 0.4389], ["Ga", 0.6667, 0.1667, 0.4389], ["Ga", 0.8333, 0.5, 0.4389], ["Ga", 0.0, 0.8333, 0.4389], ["Ga", 1.0, 0.3333, 0.4389], ["N", 0.0, 0.5, 0.425], ["N", 0.1667, 0.8333, 0.425], ["N", 0.0, 0.0, 0.425], ["N", 0.1667, 0.3333, 0.425], ["N", 0.3333, 0.6667, 0.425], ["N", 0.3333, 0.1667, 0.425], ["N", 0.5, 0.5, 0.425], ["N", 0.6667, 0.8333, 0.425], ["N", 0.5, 0.0, 0.425], ["N", 0.6667, 0.3333, 0.425], ["N", 0.8333, 0.6667, 0.425], ["N", 0.8333, 0.1667, 0.425], ["Ga", 0.0, 0.5, 0.3826], ["Ga", 0.1667, 0.8333, 0.3826], ["Ga", 0.0, 0.0, 0.3826], ["Ga", 0.1667, 0.3333, 0.3826], ["Ga", 0.3333, 0.6667, 0.3826], ["Ga", 0.3333, 0.1667, 0.3826], ["Ga", 0.5, 0.5, 0.3826], ["Ga", 0.6667, 0.8333, 0.3826], ["Ga", 0.5, 0.0, 0.3826], ["Ga", 0.6667, 0.3333, 0.3826], ["Ga", 0.8333, 0.6667, 0.3826], ["Ga", 0.8333, 0.1667, 0.3826], ["N", 0.1667, 0.6667, 0.3688], ["N", 0.3333, 1.0, 0.3688], ["N", 0.1667, 0.1667, 0.3688], ["N", 0.3333, 0.5, 0.3688], ["N", 0.5, 0.8333, 0.3688], ["N", 0.5, 0.3333, 0.3688], ["N", 0.6667, 0.6667, 0.3688], ["N", 0.8333, 1.0, 0.3688], ["N", 0.6667, 0.1667, 0.3688], ["N", 0.8333, 0.5, 0.3688], ["N", 0.0, 0.8333, 0.3688], ["N", 1.0, 0.3333, 0.3688], ["H", 0.3333, 1.0, 0.3467], ["H", 0.1667, 0.1667, 0.3467], ["H", 0.3333, 0.5, 0.3467], ["H", 0.5, 0.8333, 0.3467], ["H", 0.6667, 0.6667, 0.3467], ["H", 0.6667, 0.1667, 0.3467], ["H", 0.8333, 0.5, 0.3467], ["H", 0.0, 0.8333, 0.3467], ["H", 1.0, 0.3333, 0.3467], ["Ga", 0.0049, 0.5044, 0.9984], ["Ga", 0.1723, 0.835, 0.0012], ["Ga", 0.0048, 0.0041, 0.0008], ["Ga", 0.1697, 0.3353, 0.0011], ["Ga", 0.3374, 0.6719, 0.9976], ["Ga", 0.3371, 0.1698, 0.0017], ["Ga", 0.5036, 0.5026, 0.0006], ["Ga", 0.6712, 0.8362, 0.001], ["Ga", 0.5051, 0.0022, 0.0011], ["Ga", 0.6708, 0.3363, 0.9988], ["Ga", 0.8364, 0.6665, 0.0019], ["Ga", 0.8359, 0.1685, 0.9975], ["N", 0.1714, 0.6688, 0.0141], ["N", 0.3382, 0.0032, 0.0145], ["N", 0.1703, 0.1681, 0.0149], ["N", 0.3369, 0.5045, 0.013], ["N", 0.5043, 0.8356, 0.0139], ["N", 0.5036, 0.3359, 0.0139], ["N", 0.6699, 0.6691, 0.0146], ["N", 0.8379, 0.003, 0.0137], ["N", 0.6703, 0.1698, 0.0135], ["N", 0.8364, 0.5003, 0.0141], ["N", 0.004, 0.836, 0.0138], ["N", 0.0018, 0.3353, 0.0129], ["Ga", 0.1673, 0.6663, 0.0559], ["Ga", 0.3341, 0.0003, 0.0566], ["Ga", 0.1671, 0.1668, 0.0568], ["Ga", 0.334, 0.5013, 0.0557], ["Ga", 0.5, 0.8331, 0.0561], ["Ga", 0.5012, 0.3339, 0.0562], ["Ga", 0.667, 0.6671, 0.0566], ["Ga", 0.8339, 0.001, 0.056], ["Ga", 0.6677, 0.1675, 0.0557], ["Ga", 0.8339, 0.4994, 0.0561], ["Ga", 0.0007, 0.8339, 0.0563], ["Ga", 0.9995, 0.3335, 0.0554], ["N", 0.0, 0.5, 0.0701], ["N", 0.1667, 0.8333, 0.0701], ["N", 0.0, 0.0, 0.0701], ["N", 0.1667, 0.3333, 0.0701], ["N", 0.3333, 0.6667, 0.0701], ["N", 0.3333, 0.1667, 0.0701], ["N", 0.5, 0.5, 0.0701], ["N", 0.6667, 0.8333, 0.0701], ["N", 0.5, 0.0, 0.0701], ["N", 0.6667, 0.3333, 0.0701], ["N", 0.8333, 0.6667, 0.0701], ["N", 0.8333, 0.1667, 0.0701], ["Ga", 0.0, 0.5, 0.1125], ["Ga", 0.1667, 0.8333, 0.1125], ["Ga", 0.0, 0.0, 0.1125], ["Ga", 0.1667, 0.3333, 0.1125], ["Ga", 0.3333, 0.6667, 0.1125], ["Ga", 0.3333, 0.1667, 0.1125], ["Ga", 0.5, 0.5, 0.1125], ["Ga", 0.6667, 0.8333, 0.1125], ["Ga", 0.5, 0.0, 0.1125], ["Ga", 0.6667, 0.3333, 0.1125], ["Ga", 0.8333, 0.6667, 0.1125], ["Ga", 0.8333, 0.1667, 0.1125], ["N", 0.1667, 0.6667, 0.1263], ["N", 0.3333, 1.0, 0.1263], ["N", 0.1667, 0.1667, 0.1263], ["N", 0.3333, 0.5, 0.1263], ["N", 0.5, 0.8333, 0.1263], ["N", 0.5, 0.3333, 0.1263], ["N", 0.6667, 0.6667, 0.1263], ["N", 0.8333, 1.0, 0.1263], ["N", 0.6667, 0.1667, 0.1263], ["N", 0.8333, 0.5, 0.1263], ["N", 0.0, 0.8333, 0.1263], ["N", 1.0, 0.3333, 0.1263], ["Ga", 0.1667, 0.6667, 0.1687], ["Ga", 0.3333, 1.0, 0.1687], ["Ga", 0.1667, 0.1667, 0.1687], ["Ga", 0.3333, 0.5, 0.1687], ["Ga", 0.5, 0.8333, 0.1687], ["Ga", 0.5, 0.3333, 0.1687], ["Ga", 0.6667, 0.6667, 0.1687], ["Ga", 0.8333, 1.0, 0.1687], ["Ga", 0.6667, 0.1667, 0.1687], ["Ga", 0.8333, 0.5, 0.1687], ["Ga", 0.0, 0.8333, 0.1687], ["Ga", 1.0, 0.3333, 0.1687], ["N", 0.0, 0.5, 0.1826], ["N", 0.1667, 0.8333, 0.1826], ["N", 0.0, 0.0, 0.1826], ["N", 0.1667, 0.3333, 0.1826], ["N", 0.3333, 0.6667, 0.1826], ["N", 0.3333, 0.1667, 0.1826], ["N", 0.5, 0.5, 0.1826], ["N", 0.6667, 0.8333, 0.1826], ["N", 0.5, 0.0, 0.1826], ["N", 0.6667, 0.3333, 0.1826], ["N", 0.8333, 0.6667, 0.1826], ["N", 0.8333, 0.1667, 0.1826], ["Ga", 0.0, 0.5, 0.225], ["Ga", 0.1667, 0.8333, 0.225], ["Ga", 0.0, 0.0, 0.225], ["Ga", 0.1667, 0.3333, 0.225], ["Ga", 0.3333, 0.6667, 0.225], ["Ga", 0.3333, 0.1667, 0.225], ["Ga", 0.5, 0.5, 0.225], ["Ga", 0.6667, 0.8333, 0.225], ["Ga", 0.5, 0.0, 0.225], ["Ga", 0.6667, 0.3333, 0.225], ["Ga", 0.8333, 0.6667, 0.225], ["Ga", 0.8333, 0.1667, 0.225], ["N", 0.1667, 0.6667, 0.2388], ["N", 0.3333, 1.0, 0.2388], ["N", 0.1667, 0.1667, 0.2388], ["N", 0.3333, 0.5, 0.2388], ["N", 0.5, 0.8333, 0.2388], ["N", 0.5, 0.3333, 0.2388], ["N", 0.6667, 0.6667, 0.2388], ["N", 0.8333, 1.0, 0.2388], ["N", 0.6667, 0.1667, 0.2388], ["N", 0.8333, 0.5, 0.2388], ["N", 0.0, 0.8333, 0.2388], ["N", 1.0, 0.3333, 0.2388], ["H", 0.3333, 1.0, 0.2609], ["H", 0.1667, 0.1667, 0.2609], ["H", 0.3333, 0.5, 0.2609], ["H", 0.5, 0.8333, 0.2609], ["H", 0.6667, 0.6667, 0.2609], ["H", 0.6667, 0.1667, 0.2609], ["H", 0.8333, 0.5, 0.2609], ["H", 0.0, 0.8333, 0.2609], ["H", 1.0, 0.3333, 0.2609], ["Ta", 0.8341, 0.3277, 0.6655], ["O", 0.0257, 0.1729, 0.9127], ["Mg", 0.5199, 0.3423, 0.9368], ["O", 0.2409, 0.5615, 0.7392], ["Mg", 0.1432, 0.6711, 0.6667], ["O", 0.3746, 0.2501, 0.8174], ["O", 0.7749, 0.7649, 0.6974], ["Mg", 0.6288, 0.6622, 0.6679], ["O", 0.8527, 0.073, 0.8479], ["O", 0.4167, 0.9452, 0.7476], ["O", 0.9157, 0.0228, 0.6976], ["O", 0.5884, 0.7831, 0.7497], ["Ta", 0.6815, 0.6692, 0.938], ["Mg", 0.1757, 0.6587, 0.9372], ["Ta", 0.0849, 0.0911, 0.7259], ["Ta", 0.3605, 0.5041, 0.9003], ["Mg", 0.3608, 0.8343, 0.8272], ["O", 0.1099, 0.9712, 0.7969], ["Mg", 0.2833, 0.9918, 0.7683], ["O", 0.0084, 0.8564, 0.8659], ["O", 0.7385, 0.2778, 0.7013], ["O", 0.1929, 0.7496, 0.853], ["Ta", 0.6839, 0.9593, 0.8687], ["O", 0.8264, 0.709, 0.6476], ["O", 0.6716, 0.8268, 0.9603], ["O", 0.6122, 0.9899, 0.8039], ["O", 0.3068, 0.8142, 0.6915], ["Ta", 0.249, 0.0763, 0.8277], ["O", 0.3421, 0.1694, 0.9602], ["O", 0.3455, 0.18, 0.6489], ["O", 0.8382, 0.6734, 0.9613], ["O", 0.2006, 0.5123, 0.9089], ["Mg", 0.8789, 0.1906, 0.7626], ["O", 0.1004, 0.1294, 0.8381], ["Ta", 0.1542, 0.8373, 0.8814], ["O", 0.0905, 0.9284, 0.7013], ["O", 0.6767, 0.3416, 0.9589], ["O", 0.6748, 0.1782, 0.8588], ["Mg", 0.2249, 0.7537, 0.7297], ["O", 0.1836, 0.013, 0.918], ["Mg", 0.4217, 0.3187, 0.7455], ["O", 0.9797, 0.4992, 0.648], ["O", 0.8367, 0.6098, 0.7729], ["Mg", 0.8494, 0.5011, 0.9374], ["O", 0.4907, 0.4867, 0.6473], ["O", 0.4946, 0.6928, 0.6941], ["O", 0.9349, 0.9281, 0.7508], ["O", 0.8996, 0.2307, 0.8032], ["O", 0.9966, 0.3532, 0.8617], ["O", 0.4943, 0.9988, 0.9599], ["Ta", 0.939, 0.8667, 0.6752], ["Ta", 0.4689, 0.8244, 0.6717], ["O", 0.7238, 0.8151, 0.8644], ["Mg", 0.5144, 0.8349, 0.9382], ["O", 0.5213, 0.6698, 0.9143], ["O", 0.3421, 0.9891, 0.8087], ["O", 0.4629, 0.9714, 0.6465], ["Mg", 0.7612, 0.4092, 0.7626], ["Mg", 0.2829, 0.5338, 0.7799], ["O", 0.6927, 0.0654, 0.7487], ["O", 0.4073, 0.4667, 0.7667], ["O", 0.8718, 0.7721, 0.8129], ["O", 0.0023, 0.3323, 0.6892], ["Mg", 0.9153, 0.9313, 0.8415], ["Mg", 0.3064, 0.9863, 0.6702], ["Ta", 0.7608, 0.5585, 0.8166], ["O", 0.9887, 0.0102, 0.646], ["O", 0.5981, 0.9774, 0.6975], ["Mg", 0.7038, 0.1868, 0.8171], ["O", 0.0367, 0.7065, 0.911], ["Mg", 0.452, 0.5862, 0.7308], ["O", 0.0128, 0.5287, 0.9596], ["Mg", 0.0103, 0.8384, 0.94], ["Mg", 0.0131, 0.18, 0.6679], ["O", 0.12, 0.8006, 0.7584], ["Mg", 0.8391, 0.0041, 0.9365], ["Ta", 0.3497, 0.0113, 0.938], ["O", 0.6889, 0.5383, 0.9124], ["O", 0.1964, 0.3347, 0.6472], ["Ta", 0.0301, 0.2608, 0.832], ["O", 0.2474, 0.1285, 0.7468], ["O", 0.3242, 0.8741, 0.9096], ["O", 0.6905, 0.3279, 0.6451], ["O", 0.1309, 0.8352, 0.6493], ["O", 0.1783, 0.3057, 0.9622], ["O", 0.1925, 0.4004, 0.8126], ["O", 0.3452, 0.697, 0.9587], ["Mg", 0.4909, 0.0754, 0.8761], ["O", 0.3748, 0.7376, 0.791], ["O", 0.0174, 0.0141, 0.9597], ["Ta", 0.0578, 0.4363, 0.7238], ["O", 0.6798, 0.9887, 0.9092], ["O", 0.048, 0.2335, 0.7408], ["O", 0.7335, 0.3781, 0.8051], ["O", 0.616, 0.8166, 0.6462], ["O", 0.3108, 0.6755, 0.6469], ["O", 0.8404, 0.356, 0.9107], ["Ta", 0.3453, 0.3302, 0.6693], ["Mg", 0.3923, 0.4325, 0.8199], ["O", 0.8145, 0.5479, 0.8551], ["O", 0.1875, 0.8588, 0.9611], ["Ta", 0.5298, 0.8899, 0.7707], ["O", 0.3718, 0.4868, 0.862], ["O", 0.8159, 0.1443, 0.9588], ["O", 0.8372, 0.8228, 0.9181], ["O", 0.4307, 0.1097, 0.7004], ["O", 0.9172, 0.3825, 0.7511], ["O", 0.3406, 0.3323, 0.9153], ["O", 0.5001, 0.1609, 0.9154], ["Mg", 0.7186, 0.8984, 0.7166], ["O", 0.5386, 0.5118, 0.961], ["Ta", 0.5761, 0.1252, 0.721], ["Mg", 0.0088, 0.3448, 0.9057], ["Mg", 0.8155, 0.3725, 0.8698], ["O", 0.5768, 0.2644, 0.7478], ["O", 0.434, 0.4114, 0.7052], ["Ta", 0.9699, 0.8125, 0.7751], ["Ta", 0.1644, 0.175, 0.9353], ["Mg", 0.8173, 0.6997, 0.8815], ["O", 0.8455, 0.1838, 0.6462], ["Mg", 0.6996, 0.1971, 0.9354], ["O", 0.1812, 0.2062, 0.6934], ["O", 0.5935, 0.541, 0.8197], ["O", 0.4975, 0.8999, 0.8594], ["O", 0.2994, 0.0347, 0.8648], ["O", 0.0581, 0.5887, 0.7069]]}, "structure_after_r2scan": {"lattice_angstrom": [[9.567, 5.524, 0.0], [-9.567, 5.524, 0.0], [0.0, 0.0, 46.179]], "sites_fractional": [["Ga", 0.9959, 0.5006, 0.6071], ["Ga", 0.1585, 0.8326, 0.6094], ["Ga", 0.9965, 0.9988, 0.6063], ["Ga", 0.1702, 0.3358, 0.6075], ["Ga", 0.3288, 0.6671, 0.6075], ["Ga", 0.3316, 0.1647, 0.6075], ["Ga", 0.4976, 0.4989, 0.6065], ["Ga", 0.6575, 0.8308, 0.6074], ["Ga", 0.4933, 0.9951, 0.6081], ["Ga", 0.6647, 0.3321, 0.6064], ["Ga", 0.8317, 0.6709, 0.6086], ["Ga", 0.8298, 0.1639, 0.6057], ["N", 0.1609, 0.6671, 0.594], ["N", 0.3273, 0.9977, 0.5942], ["N", 0.1655, 0.1664, 0.5938], ["N", 0.3325, 0.5018, 0.5934], ["N", 0.4941, 0.8317, 0.5925], ["N", 0.4978, 0.3313, 0.5936], ["N", 0.6635, 0.6661, 0.5938], ["N", 0.8278, 0.9967, 0.5936], ["N", 0.662, 0.1628, 0.5936], ["N", 0.8303, 0.5028, 0.5939], ["N", 0.9964, 0.8336, 0.5932], ["N", 0.0005, 0.3339, 0.5941], ["Ga", 0.1662, 0.6674, 0.5518], ["Ga", 0.3323, 0.9992, 0.5519], ["Ga", 0.1669, 0.1667, 0.5514], ["Ga", 0.3334, 0.5008, 0.5513], ["Ga", 0.4992, 0.8332, 0.5512], ["Ga", 0.4996, 0.3329, 0.5513], ["Ga", 0.6668, 0.6669, 0.5516], ["Ga", 0.8322, 0.9989, 0.5513], ["Ga", 0.6653, 0.1654, 0.5513], ["Ga", 0.8332, 0.5012, 0.5516], ["Ga", 0.9999, 0.8329, 0.5514], ["Ga", 0.0008, 0.334, 0.5515], ["N", 0.0, 0.5, 0.5375], ["N", 0.1667, 0.8333, 0.5375], ["N", 0.0, 0.0, 0.5375], ["N", 0.1667, 0.3333, 0.5375], ["N", 0.3333, 0.6667, 0.5375], ["N", 0.3333, 0.1667, 0.5375], ["N", 0.5, 0.5, 0.5375], ["N", 0.6667, 0.8333, 0.5375], ["N", 0.5, 0.0, 0.5375], ["N", 0.6667, 0.3333, 0.5375], ["N", 0.8333, 0.6667, 0.5375], ["N", 0.8333, 0.1667, 0.5375], ["Ga", 0.0, 0.5, 0.4951], ["Ga", 0.1667, 0.8333, 0.4951], ["Ga", 0.0, 0.0, 0.4951], ["Ga", 0.1667, 0.3333, 0.4951], ["Ga", 0.3333, 0.6667, 0.4951], ["Ga", 0.3333, 0.1667, 0.4951], ["Ga", 0.5, 0.5, 0.4951], ["Ga", 0.6667, 0.8333, 0.4951], ["Ga", 0.5, 0.0, 0.4951], ["Ga", 0.6667, 0.3333, 0.4951], ["Ga", 0.8333, 0.6667, 0.4951], ["Ga", 0.8333, 0.1667, 0.4951], ["N", 0.1667, 0.6667, 0.4812], ["N", 0.3333, 1.0, 0.4812], ["N", 0.1667, 0.1667, 0.4812], ["N", 0.3333, 0.5, 0.4812], ["N", 0.5, 0.8333, 0.4812], ["N", 0.5, 0.3333, 0.4812], ["N", 0.6667, 0.6667, 0.4812], ["N", 0.8333, 1.0, 0.4812], ["N", 0.6667, 0.1667, 0.4812], ["N", 0.8333, 0.5, 0.4812], ["N", 0.0, 0.8333, 0.4812], ["N", 1.0, 0.3333, 0.4812], ["Ga", 0.1667, 0.6667, 0.4389], ["Ga", 0.3333, 1.0, 0.4389], ["Ga", 0.1667, 0.1667, 0.4389], ["Ga", 0.3333, 0.5, 0.4389], ["Ga", 0.5, 0.8333, 0.4389], ["Ga", 0.5, 0.3333, 0.4389], ["Ga", 0.6667, 0.6667, 0.4389], ["Ga", 0.8333, 1.0, 0.4389], ["Ga", 0.6667, 0.1667, 0.4389], ["Ga", 0.8333, 0.5, 0.4389], ["Ga", 0.0, 0.8333, 0.4389], ["Ga", 1.0, 0.3333, 0.4389], ["N", 0.0, 0.5, 0.425], ["N", 0.1667, 0.8333, 0.425], ["N", 0.0, 0.0, 0.425], ["N", 0.1667, 0.3333, 0.425], ["N", 0.3333, 0.6667, 0.425], ["N", 0.3333, 0.1667, 0.425], ["N", 0.5, 0.5, 0.425], ["N", 0.6667, 0.8333, 0.425], ["N", 0.5, 0.0, 0.425], ["N", 0.6667, 0.3333, 0.425], ["N", 0.8333, 0.6667, 0.425], ["N", 0.8333, 0.1667, 0.425], ["Ga", 0.0, 0.5, 0.3826], ["Ga", 0.1667, 0.8333, 0.3826], ["Ga", 0.0, 0.0, 0.3826], ["Ga", 0.1667, 0.3333, 0.3826], ["Ga", 0.3333, 0.6667, 0.3826], ["Ga", 0.3333, 0.1667, 0.3826], ["Ga", 0.5, 0.5, 0.3826], ["Ga", 0.6667, 0.8333, 0.3826], ["Ga", 0.5, 0.0, 0.3826], ["Ga", 0.6667, 0.3333, 0.3826], ["Ga", 0.8333, 0.6667, 0.3826], ["Ga", 0.8333, 0.1667, 0.3826], ["N", 0.1667, 0.6667, 0.3688], ["N", 0.3333, 1.0, 0.3688], ["N", 0.1667, 0.1667, 0.3688], ["N", 0.3333, 0.5, 0.3688], ["N", 0.5, 0.8333, 0.3688], ["N", 0.5, 0.3333, 0.3688], ["N", 0.6667, 0.6667, 0.3688], ["N", 0.8333, 1.0, 0.3688], ["N", 0.6667, 0.1667, 0.3688], ["N", 0.8333, 0.5, 0.3688], ["N", 0.0, 0.8333, 0.3688], ["N", 1.0, 0.3333, 0.3688], ["H", 0.3333, 1.0, 0.3467], ["H", 0.1667, 0.1667, 0.3467], ["H", 0.3333, 0.5, 0.3467], ["H", 0.5, 0.8333, 0.3467], ["H", 0.6667, 0.6667, 0.3467], ["H", 0.6667, 0.1667, 0.3467], ["H", 0.8333, 0.5, 0.3467], ["H", 0.0, 0.8333, 0.3467], ["H", 1.0, 0.3333, 0.3467], ["Ga", 0.0042, 0.502, 0.9987], ["Ga", 0.1721, 0.8337, 0.0014], ["Ga", 0.0045, 0.0027, 0.0009], ["Ga", 0.1695, 0.3335, 0.0011], ["Ga", 0.3369, 0.6702, 0.9979], ["Ga", 0.337, 0.1684, 0.0016], ["Ga", 0.5036, 0.5009, 0.0008], ["Ga", 0.6708, 0.8347, 0.0011], ["Ga", 0.5048, 0.001, 0.001], ["Ga", 0.671, 0.3351, 0.9987], ["Ga", 0.8363, 0.6652, 0.002], ["Ga", 0.8353, 0.1664, 0.9974], ["N", 0.171, 0.6675, 0.0141], ["N", 0.3383, 0.0022, 0.0144], ["N", 0.1705, 0.1666, 0.0149], ["N", 0.3368, 0.5029, 0.013], ["N", 0.5042, 0.8346, 0.0139], ["N", 0.5038, 0.3343, 0.0139], ["N", 0.67, 0.6679, 0.0146], ["N", 0.8376, 0.0016, 0.0137], ["N", 0.6703, 0.1685, 0.0134], ["N", 0.8362, 0.4991, 0.0141], ["N", 0.004, 0.8348, 0.0138], ["N", 0.0015, 0.333, 0.0129], ["Ga", 0.1671, 0.6661, 0.0559], ["Ga", 0.3342, 0.0003, 0.0565], ["Ga", 0.1671, 0.1667, 0.0567], ["Ga", 0.3338, 0.5011, 0.0557], ["Ga", 0.4999, 0.8331, 0.0561], ["Ga", 0.5012, 0.3336, 0.0562], ["Ga", 0.667, 0.667, 0.0566], ["Ga", 0.8338, 0.0009, 0.056], ["Ga", 0.6677, 0.1674, 0.0556], ["Ga", 0.8338, 0.4992, 0.0561], ["Ga", 0.0006, 0.8337, 0.0563], ["Ga", 0.9994, 0.3331, 0.0554], ["N", 0.0, 0.5, 0.0701], ["N", 0.1667, 0.8333, 0.0701], ["N", 0.0, 0.0, 0.0701], ["N", 0.1667, 0.3333, 0.0701], ["N", 0.3333, 0.6667, 0.0701], ["N", 0.3333, 0.1667, 0.0701], ["N", 0.5, 0.5, 0.0701], ["N", 0.6667, 0.8333, 0.0701], ["N", 0.5, 0.0, 0.0701], ["N", 0.6667, 0.3333, 0.0701], ["N", 0.8333, 0.6667, 0.0701], ["N", 0.8333, 0.1667, 0.0701], ["Ga", 0.0, 0.5, 0.1125], ["Ga", 0.1667, 0.8333, 0.1125], ["Ga", 0.0, 0.0, 0.1125], ["Ga", 0.1667, 0.3333, 0.1125], ["Ga", 0.3333, 0.6667, 0.1125], ["Ga", 0.3333, 0.1667, 0.1125], ["Ga", 0.5, 0.5, 0.1125], ["Ga", 0.6667, 0.8333, 0.1125], ["Ga", 0.5, 0.0, 0.1125], ["Ga", 0.6667, 0.3333, 0.1125], ["Ga", 0.8333, 0.6667, 0.1125], ["Ga", 0.8333, 0.1667, 0.1125], ["N", 0.1667, 0.6667, 0.1263], ["N", 0.3333, 1.0, 0.1263], ["N", 0.1667, 0.1667, 0.1263], ["N", 0.3333, 0.5, 0.1263], ["N", 0.5, 0.8333, 0.1263], ["N", 0.5, 0.3333, 0.1263], ["N", 0.6667, 0.6667, 0.1263], ["N", 0.8333, 1.0, 0.1263], ["N", 0.6667, 0.1667, 0.1263], ["N", 0.8333, 0.5, 0.1263], ["N", 0.0, 0.8333, 0.1263], ["N", 1.0, 0.3333, 0.1263], ["Ga", 0.1667, 0.6667, 0.1687], ["Ga", 0.3333, 1.0, 0.1687], ["Ga", 0.1667, 0.1667, 0.1687], ["Ga", 0.3333, 0.5, 0.1687], ["Ga", 0.5, 0.8333, 0.1687], ["Ga", 0.5, 0.3333, 0.1687], ["Ga", 0.6667, 0.6667, 0.1687], ["Ga", 0.8333, 1.0, 0.1687], ["Ga", 0.6667, 0.1667, 0.1687], ["Ga", 0.8333, 0.5, 0.1687], ["Ga", 0.0, 0.8333, 0.1687], ["Ga", 1.0, 0.3333, 0.1687], ["N", 0.0, 0.5, 0.1826], ["N", 0.1667, 0.8333, 0.1826], ["N", 0.0, 0.0, 0.1826], ["N", 0.1667, 0.3333, 0.1826], ["N", 0.3333, 0.6667, 0.1826], ["N", 0.3333, 0.1667, 0.1826], ["N", 0.5, 0.5, 0.1826], ["N", 0.6667, 0.8333, 0.1826], ["N", 0.5, 0.0, 0.1826], ["N", 0.6667, 0.3333, 0.1826], ["N", 0.8333, 0.6667, 0.1826], ["N", 0.8333, 0.1667, 0.1826], ["Ga", 0.0, 0.5, 0.225], ["Ga", 0.1667, 0.8333, 0.225], ["Ga", 0.0, 0.0, 0.225], ["Ga", 0.1667, 0.3333, 0.225], ["Ga", 0.3333, 0.6667, 0.225], ["Ga", 0.3333, 0.1667, 0.225], ["Ga", 0.5, 0.5, 0.225], ["Ga", 0.6667, 0.8333, 0.225], ["Ga", 0.5, 0.0, 0.225], ["Ga", 0.6667, 0.3333, 0.225], ["Ga", 0.8333, 0.6667, 0.225], ["Ga", 0.8333, 0.1667, 0.225], ["N", 0.1667, 0.6667, 0.2388], ["N", 0.3333, 1.0, 0.2388], ["N", 0.1667, 0.1667, 0.2388], ["N", 0.3333, 0.5, 0.2388], ["N", 0.5, 0.8333, 0.2388], ["N", 0.5, 0.3333, 0.2388], ["N", 0.6667, 0.6667, 0.2388], ["N", 0.8333, 1.0, 0.2388], ["N", 0.6667, 0.1667, 0.2388], ["N", 0.8333, 0.5, 0.2388], ["N", 0.0, 0.8333, 0.2388], ["N", 1.0, 0.3333, 0.2388], ["H", 0.3333, 1.0, 0.2609], ["H", 0.1667, 0.1667, 0.2609], ["H", 0.3333, 0.5, 0.2609], ["H", 0.5, 0.8333, 0.2609], ["H", 0.6667, 0.6667, 0.2609], ["H", 0.6667, 0.1667, 0.2609], ["H", 0.8333, 0.5, 0.2609], ["H", 0.0, 0.8333, 0.2609], ["H", 1.0, 0.3333, 0.2609], ["Ta", 0.8382, 0.3236, 0.6661], ["O", 0.0238, 0.1683, 0.9128], ["Mg", 0.5198, 0.3394, 0.9363], ["O", 0.2396, 0.5542, 0.7401], ["Mg", 0.1429, 0.6651, 0.6672], ["O", 0.3827, 0.2431, 0.8192], ["O", 0.7727, 0.7601, 0.6977], ["Mg", 0.6277, 0.6535, 0.668], ["O", 0.8609, 0.0718, 0.8491], ["O", 0.4232, 0.9361, 0.7488], ["O", 0.9186, 0.0177, 0.6981], ["O", 0.5907, 0.7734, 0.7497], ["Ta", 0.6803, 0.666, 0.9384], ["Mg", 0.1735, 0.6533, 0.9379], ["Ta", 0.0882, 0.0831, 0.7265], ["Ta", 0.3582, 0.5011, 0.9019], ["Mg", 0.3519, 0.816, 0.828], ["O", 0.1146, 0.9598, 0.7973], ["Mg", 0.286, 0.9794, 0.769], ["O", 0.0025, 0.8466, 0.8673], ["O", 0.7396, 0.2661, 0.7015], ["O", 0.1831, 0.7356, 0.8534], ["Ta", 0.6827, 0.9581, 0.8678], ["O", 0.8263, 0.7035, 0.6478], ["O", 0.6708, 0.8243, 0.9604], ["O", 0.629, 0.9811, 0.8044], ["O", 0.306, 0.8046, 0.692], ["Ta", 0.2531, 0.0685, 0.828], ["O", 0.3411, 0.1659, 0.9602], ["O", 0.3465, 0.1712, 0.6488], ["O", 0.8375, 0.6704, 0.9615], ["O", 0.1976, 0.5075, 0.9101], ["Mg", 0.8824, 0.1822, 0.7633], ["O", 0.1048, 0.122, 0.8374], ["Ta", 0.1488, 0.8265, 0.8818], ["O", 0.0906, 0.9211, 0.7009], ["O", 0.6763, 0.3388, 0.9588], ["O", 0.6742, 0.1627, 0.859], ["Mg", 0.2277, 0.7417, 0.7304], ["O", 0.1809, 0.0081, 0.9182], ["Mg", 0.4261, 0.3068, 0.7444], ["O", 0.9828, 0.4954, 0.648], ["O", 0.8369, 0.6001, 0.7737], ["Mg", 0.8498, 0.497, 0.937], ["O", 0.4912, 0.4794, 0.6467], ["O", 0.4884, 0.6785, 0.6934], ["O", 0.9406, 0.9207, 0.7514], ["O", 0.9046, 0.228, 0.8037], ["O", 0.9985, 0.3498, 0.8616], ["O", 0.4931, 0.9958, 0.9599], ["Ta", 0.9371, 0.8613, 0.6754], ["Ta", 0.4679, 0.815, 0.6719], ["O", 0.7223, 0.8125, 0.8635], ["Mg", 0.5135, 0.8318, 0.9382], ["O", 0.5197, 0.6674, 0.9151], ["O", 0.3476, 0.9797, 0.8094], ["O", 0.4624, 0.9636, 0.6467], ["Mg", 0.7628, 0.4004, 0.7637], ["Mg", 0.2929, 0.5215, 0.7798], ["O", 0.6989, 0.0544, 0.7483], ["O", 0.4126, 0.4559, 0.764], ["O", 0.8746, 0.763, 0.8136], ["O", 0.0058, 0.3277, 0.6896], ["Mg", 0.9166, 0.926, 0.8421], ["Mg", 0.3062, 0.978, 0.6708], ["Ta", 0.7592, 0.5506, 0.8172], ["O", 0.9888, 0.0053, 0.6462], ["O", 0.5981, 0.9654, 0.6976], ["Mg", 0.7058, 0.1778, 0.817], ["O", 0.0372, 0.6995, 0.9125], ["Mg", 0.461, 0.5778, 0.7301], ["O", 0.0102, 0.5226, 0.96], ["Mg", 0.009, 0.8349, 0.9402], ["Mg", 0.0169, 0.1756, 0.6687], ["O", 0.1221, 0.7896, 0.7587], ["Mg", 0.8377, 0.0004, 0.9361], ["Ta", 0.3476, 0.0079, 0.938], ["O", 0.6823, 0.5332, 0.9124], ["O", 0.1978, 0.3271, 0.6473], ["Ta", 0.0329, 0.2549, 0.8325], ["O", 0.2502, 0.1171, 0.7471], ["O", 0.3235, 0.8716, 0.9093], ["O", 0.6956, 0.3249, 0.6454], ["O", 0.1326, 0.8292, 0.6492], ["O", 0.1756, 0.3014, 0.9623], ["O", 0.1998, 0.3919, 0.8131], ["O", 0.3444, 0.6943, 0.9589], ["Mg", 0.4863, 0.0621, 0.8768], ["O", 0.3815, 0.7277, 0.7921], ["O", 0.0162, 0.0098, 0.9599], ["Ta", 0.0579, 0.4291, 0.7246], ["O", 0.6773, 0.9836, 0.9085], ["O", 0.0512, 0.2249, 0.7413], ["O", 0.7342, 0.3694, 0.8062], ["O", 0.615, 0.8082, 0.6462], ["O", 0.3092, 0.6692, 0.6467], ["O", 0.8374, 0.3495, 0.9104], ["Ta", 0.3476, 0.3218, 0.6692], ["Mg", 0.3921, 0.4211, 0.8242], ["O", 0.8096, 0.5399, 0.8558], ["O", 0.1878, 0.8555, 0.9613], ["Ta", 0.5363, 0.8793, 0.7719], ["O", 0.3702, 0.484, 0.8638], ["O", 0.8136, 0.1398, 0.9587], ["O", 0.835, 0.8181, 0.9181], ["O", 0.4334, 0.0992, 0.701], ["O", 0.9171, 0.373, 0.7519], ["O", 0.3382, 0.3275, 0.9156], ["O", 0.4992, 0.1565, 0.9153], ["Mg", 0.7235, 0.8984, 0.7177], ["O", 0.5371, 0.5081, 0.9613], ["Ta", 0.5787, 0.1145, 0.7217], ["Mg", 0.007, 0.34, 0.9058], ["Mg", 0.8136, 0.3631, 0.8693], ["O", 0.581, 0.2525, 0.7485], ["O", 0.4446, 0.4028, 0.7041], ["Ta", 0.973, 0.8027, 0.7756], ["Ta", 0.1623, 0.1707, 0.9354], ["Mg", 0.8061, 0.6939, 0.881], ["O", 0.8493, 0.1809, 0.6463], ["Mg", 0.697, 0.1927, 0.9353], ["O", 0.1863, 0.2008, 0.694], ["O", 0.5919, 0.5346, 0.82], ["O", 0.4932, 0.8899, 0.8593], ["O", 0.2951, 0.0218, 0.8652], ["O", 0.0553, 0.5795, 0.7074]]}, "definitions": "The barrier for holes is the channel's valence edge less the insulator's, and that for electrons is the insulator's conduction edge less the channel's. By our own rule, the glass's valence edge passes over one filled level for every 20 anions, which in oxides usually puts it 0.2 to 0.7 eV under the highest, and with nitrogen can put it further. Its conduction edge passes over up to as many empty levels that are spread over fewer than ten atoms.", "run_times": ["r²SCAN and HSE06 on the channel's crystal (4 atoms): 11 s on 16 vCPUs (Intel Xeon).", "melt, quench and vibrations of the glass with PET-MAD, 6 runs (117 atoms): 2,294 to 2,632 s each on 4 vCPUs (AMD EPYC).", "r²SCAN relaxation of the glass in the DFT code, 6 runs (117 atoms): 145 to 915 s each on 16 vCPUs (AMD EPYC, Intel Xeon).", "levels of the glass in the DFT code, once with HSE06 and twice with dielectric-dependent PBE0, 6 runs (117 atoms): 263 to 670 s each on 16 vCPUs (AMD EPYC, Intel Xeon).", "melt and quench of the insulator on the channel with PET-MAD, 10 runs (294 atoms): 1,460 to 2,778 s each on 16 vCPUs (AMD EPYC).", "r²SCAN relaxation of the stack in the DFT code, 10 runs (384 atoms): 321 to 833 s each on 16 vCPUs (AMD EPYC, Intel Xeon)."]}